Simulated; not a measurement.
{"formula": "V4W2C3As3", "space_group": "C2/c", "property": "plasma frequency and Fermi velocity", "method": {"name": "r²SCAN", "program": "The DFT code and BoltzTraP2 26.3.1", "known_error": "In our tests on 28 metals, its plasma frequencies missed the measured ones by 13% in the median and were mostly too high, most of all in the magnets Fe and FeSn, at 1.7 and 2.6 times the measured."}, "notes": ["BoltzTraP2 interpolated the bands from 11965 irreducible k-points. The sums over the Fermi surface are at 300 K, without spin–orbit coupling. The plasma frequency is Drude's, unscreened. All electrons are taken to have one mean free path λ, which isn't calculated. Correlations that make electrons heavier are left out."], "values": {"plasma_frequency_eV": 3.94, "rms_fermi_velocity_1e5_m_per_s": 3.68, "resistivity_times_mean_free_path_1e-16_ohm_m2": 12.4, "lowest_plasma_frequency_eV": 3.77, "highest_plasma_frequency_eV": 4.03, "resistivity_times_mean_free_path_along_best_axis_1e-16_ohm_m2": 11.3, "resistivity_times_mean_free_path_along_worst_axis_1e-16_ohm_m2": 15.3}, "structure": {"cell": {"a": 9.468, "b": 5.468, "c": 11.88, "beta": 105.43}, "sites": [["V", "8f", 0.1135, 0.0813, 0.0909], ["V", "8f", 0.2188, 0.0849, 0.409], ["W", "8f", 0.0541, 0.4158, 0.909], ["C", "4c", 0.25, 0.25, 0], ["C", "8f", 0.0857, 0.243, 0.5], ["As", "4e", 0, 0.9278, 0.25], ["As", "8f", 0.1723, 0.4113, 0.2506]], "relaxed_in": "r²SCAN", "starting_structure": "a calculated one from the Open Quantum Materials Database"}, "ground_state": {"method": "r²SCAN", "program": "dft", "energy_above_hull_meV_per_atom": 103, "magnetic_order": "none"}, "notes_on_the_results": {"notes": ["The plasma frequency is 4.03 eV along b, 4.01 at 3° from a and 3.77 at 3° from the normal to the ab plane, with a root mean square of 3.94. On their own k-mesh, these sums have 0.54 states per eV and atom at the Fermi level.", "The resistivity times λ is 11.3 × 10⁻¹⁶ Ω m² along b, 11.4 at 3° from a and 15.3 at 3° from the normal to the ab plane, with a harmonic mean of 12.4."]}, "run_times": {"this_property": ["r²SCAN single point with band energies, 27 runs (24 atoms, 147 k-points): from 29 s (bands at 72 k-points) to 4.0 min (bands at 998 k-points) on 16 vCPUs, summing to 45 min.", "BoltzTraP2, band interpolation and Boltzmann transport, 4 runs (24 atoms, 12 bands): from 3 s (72 irreducible k-points) to 11 s (1,514 irreducible k-points) on 4 vCPUs (Intel Xeon), summing to 21 s.", "BoltzTraP2, band interpolation and Boltzmann transport, 2 runs (24 atoms, 12 bands): 40 s (4,184 irreducible k-points) and 7.2 min (11,965 irreducible k-points) on 32 vCPUs (Intel Xeon).", "Together these used 16 vCPU-hours."]}}